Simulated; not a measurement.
{"formula": "Zr2CoAs", "space_group": "P2_1/m", "property": "relaxed structure and formation energy", "method": {"name": "r²SCAN", "program": "dft", "known_error": "On magnetic metals in our tests, it missed measured formation enthalpies by 0.08 eV per atom and volumes by 2% on average. Its competing phases and elements may have used any of our builds. Put on one zero, their energies agreed within 0.13 meV per atom in nine of ten, but about one magnetic run in fifty ended in another state."}, "notes": ["A learned potential took the relaxation's first steps, and DFT finished it. No distortion of lower symmetry was looked for, except any that an order of spins or orbitals brings, so the crystal may be unstable against one.", "The hull is built from a list of measured and predicted phases of these elements, in the same method. Most of those were relaxed by a learned potential and then loosely by DFT, which in a few left the potential's cell as it was.", "In our tests the cohesive energies of 22 transition metals missed by 0.4 eV per atom on average, and a compound carries its elements' errors in proportion.", "The states at the Fermi level are averaged over about 0.1 eV.", "A label such as Zr1 counts that element's sites, in the structure's order.", "The formation energy is relative to ω-Zr (lower in r²SCAN than its usual form), ferromagnetic fcc Co (lower in r²SCAN than its usual form) and black As (not its usual form).", "Our list of phases has no other structure of this formula, so none was compared.", "r²SCAN puts the magnetic metals Cr, Fe and Co too low in energy beside many of their compounds, so one that has been made can seem unstable, most of all where that element is among its competing phases. In our tests, the formation energies of CoSb, Co₂P, Zr₂Co, HfCo₂, FeGe, FeSi and Cr₃Si lay about 0.1 to 0.2 eV per atom above measured ones, but those of Pt's alloys with Cr or Fe (CrPt₃, FePt, FePt₃ and Fe₃Pt) lay about as far below.", "r²SCAN can give a metal moments that are too large, or that the real one lacks, and can choose the wrong order."], "values": {"formation_energy_eV_per_atom": -0.821, "energy_above_hull_meV_per_atom": 22, "cohesive_energy_eV_per_atom": 5.57, "band_gap_eV": 0.0, "states_at_fermi_level_per_eV_per_atom": 0.59, "unenhanced_sommerfeld_coefficient_mJ_per_K2_per_mol_of_atoms": 1.4, "density_g_per_cm3": 7.41, "volume_Å3_per_atom": 17.72, "magnetic_order": "antiferromagnetic", "kind_of_order_is_decided_in_this_method": true, "net_moment_μB_per_formula_unit": 0.0, "dimensions_of_bonding": 3, "is_polar": false, "nearest_neighbours_Å": {"Co–As": 2.45, "Zr–Co": 2.65}, "neighbours": {"Zr1": "3 Co (2 at 2.65 and 1 at 2.99 Å), 4 As (1 at 2.80, 2 at 2.81 and 1 at 2.84 Å) and 9 Zr at 3.35 to 3.71 Å", "Zr2": "4 Co (2 at 2.68, 1 at 2.70 and 1 at 3.05 Å), 3 As (2 at 2.83 and 1 at 2.89 Å) and 9 Zr at 3.27 to 3.71 Å", "Co": "2 As at 2.45 Å and 7 Zr at 2.65 to 3.05 Å", "As": "2 Co at 2.45 Å (98° apart) and 7 Zr at 2.80 to 2.89 Å"}, "shortest_distances_of_other_pairs_Å": {"Co–Co": 3.71}, "lowest_mixture_of_other_formulas": [{"formula": "Zr3As2", "space_group": "Pnma", "share_of_atoms": 0.625, "formation_energy_eV_per_atom": -1.201, "structure_is_from": "the Materials Project"}, {"formula": "Zr6Co23", "space_group": "Fm-3m", "share_of_atoms": 0.213, "formation_energy_eV_per_atom": -0.195, "structure_is_from": "the Materials Project"}, {"formula": "ZrCo", "space_group": "Pm-3m", "share_of_atoms": 0.162, "formation_energy_eV_per_atom": -0.318, "structure_is_from": "the Materials Project"}], "energy_above_that_mixture_meV_per_atom": 22}, "structure": {"cell": {"a": 5.346, "b": 3.709, "c": 7.59, "beta": 109.58}, "sites": [["Zr", "2e", 0.1948, 0.25, 0.415], ["Zr", "2e", 0.7332, 0.25, 0.9397], ["Co", "2e", 0.1271, 0.25, 0.7906], ["As", "2e", 0.6313, 0.25, 0.2902]], "relaxed_in": "r²SCAN", "before_relaxation": {"source": "a calculated one, made by putting other elements into a structure from the Materials Project or the Crystallography Open Database and relaxing it with the learned potential PET-OMat", "space_group": "P2_1/m", "cell": {"a": 5.367, "b": 3.731, "c": 7.55, "beta": 109.91}, "sites": [["Zr", "2e", 0.1894, 0.25, 0.4096], ["Zr", "2e", 0.7367, 0.25, 0.9445], ["Co", "2e", 0.1314, 0.25, 0.7917], ["As", "2e", 0.629, 0.25, 0.2916]]}}, "notes_on_the_results": {"notes": ["Through its 4 As, Zr1 shares edges with 5 Zr, and corners with 14 Zr (Zr–As–Zr 74 to 154°). Through its 3 As, Zr2 shares edges with 3 Zr, and corners with 12 Zr (Zr–As–Zr 74 to 154°). That count leaves out Co.", "The relaxed crystal is itself among the listed phases, one built by analogy with a form of Zr₂CoP."]}, "run_times": {"relaxation_and_ground_state": ["r²SCAN single point, 17 runs: from 7 s (8 atoms, 240 k-points, light settings) to 4.4 min (32 atoms, 72 k-points, spin-polarised, light settings) on 4 vCPUs, summing to 15 min.", "r²SCAN single point, 4 runs (16 atoms, spin-polarised, light settings): from 19 s to 23 s (both of those: 120 k-points) on 16 vCPUs, summing to 82 s.", "r²SCAN single point (16 atoms, 336 k-points, spin-polarised): 5 s on one H100 GPU.", "r²SCAN relaxation, 2 runs (8 atoms, 270 k-points, 6 steps): 30 to 57 s each on 4 vCPUs (Intel Xeon).", "r²SCAN relaxation (16 atoms, 144 k-points, spin-polarised, 6 steps): 5 s on one H100 GPU.", "r²SCAN single point with band energies (16 atoms, 336 k-points, bands at 434 k-points, spin-polarised): 7 s on one H100 GPU.", "Together these used 89 vCPU-minutes and 17 s of an H100."]}}